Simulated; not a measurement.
{"formula": "AgBiTeSe", "space_group": "P6_3mc", "property": "electric field gradients and quadrupole couplings", "method": {"name": "r²SCAN+rVV10", "program": "dft", "known_error": "In our tests on 74 crystals, 83 quadrupole couplings of various elements lay typically 10% from the measured ones, and within 25% four times in five, though small ones can be far off."}, "notes": ["The gradients are for atoms at rest. Vzz is the tensor's principal value of largest size. A coupling is the size of eQVzz/h, for the isotope's tabulated quadrupole moment Q (Stone, IAEA, INDC(NDS)-0833, 2021, and for Bi arXiv:2503.19488). The gradients are calculated with harder PAW data than usual, which can change the gradients at elements other than Bi by about a tenth.", "Spin–orbit coupling is left out, which can move the gradients at and beside Bi and Te. In our tests it moved some heavy elements' by next to nothing, and Bi's in Bi₂Se₃ by over half.", "The remaining notes are on the crystal's structure and ground state.", "The ground state's two gaps alone don't show whether spin–orbit coupling has inverted the bands.", "r²SCAN+rVV10 puts Cu's and Ag's filled d levels too high, so such a compound's gap is typically 0.6 to 1.1 eV too narrow, and can close.", "With spin–orbit coupling a gap in r²SCAN+rVV10 is usually too narrow, unless the bands are inverted, so it needn't be nearer the real one than the gap without."], "structure": {"cell": {"a": 4.369, "c": 14.462}, "sites": [["Ag", "2a", 0, 0, 0], ["Bi", "2b", "1/3", "2/3", 0.2229], ["Te", "2b", "1/3", "2/3", 0.5858], ["Se", "2a", 0, 0, 0.3213]], "relaxed_in": "r²SCAN+rVV10", "starting_structure": "a calculated one from the Alexandria database"}, "values": {"sites": {"Ag": {"Vzz_1e21_V_per_m2": -4.54, "asymmetry": 0.0}, "Bi": {"Vzz_1e21_V_per_m2": -4.19, "asymmetry": 0.0, "Vzz_axis": "along c", "isotope": "209Bi", "quadrupole_coupling_size_MHz": 42.8, "highest_NQR_line_MHz": 7.13}, "Te": {"Vzz_1e21_V_per_m2": -1.71, "asymmetry": 0.0}, "Se": {"Vzz_1e21_V_per_m2": -2.68, "asymmetry": 0.0}}}, "ground_state": {"method": "r²SCAN+rVV10", "program": "dft", "energy_above_hull_meV_per_atom": 42, "magnetic_order": "none"}, "notes_on_the_results": {"notes": ["By Löwdin's projections, Bi's p orbital along the axis of Vzz holds 0.81 electrons, and the two across it 0.80 each on average. These counts move charge from anions to cations, so they compare only between sites with like neighbours, and to about 0.03 electron. In our tests an imbalance of under 0.2 electron followed the gradient poorly."]}, "run_times": {"this_property": ["r²SCAN+rVV10 single point with electric field gradients (8 atoms, 243 k-points, 800 eV cutoff): 49 s on 4 vCPUs (AMD EPYC).", "r²SCAN+rVV10 single point (8 atoms, 243 k-points): 25 s on 4 vCPUs (AMD EPYC).", "Together these used 4.9 vCPU-minutes."]}}